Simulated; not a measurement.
{"formula": "K2MnTe2", "space_group": "Ibam", "property": "magnetic ordering temperature, exchange couplings and magnons", "method": {"name": "r²SCAN linear response, with a classical Monte Carlo", "program": "The DFT code and UppASD 6.0.2", "known_error": "On insulators it came within a fifth of the measured ordering temperature for 10 of 16 in our first test, but within a quarter for only 3 of 11 in a second, where it gave 0.5 to 5 times the measured one."}, "notes": ["The spins are turned slightly, with all the electrons free to relax, and the energy is mapped on E = −Σ J e·e over pairs of unit vectors, so a positive J favours parallel spins.", "The response is on a k-mesh of 48 points, with 112 empty bands and a smearing of 0.05 eV.", "The Curie–Weiss temperature is much rougher than an ordering temperature, and can have the wrong sign where couplings compete.", "A coupling's neighbours are the number of such pairs that an atom of its first site has, on average.", "With the same couplings, quantum spins S would have mean-field and Curie–Weiss temperatures (S + 1)/S times as large as these classical ones.", "For Cr, Mn, Fe and Ni, r²SCAN's couplings are about 1.1 to 1.7 times too strong (judging by Alaei et al., arXiv:2504.15764). Classical spins order too low, which partly hides that in the temperature.", "The values leave out spin–orbit coupling.", "The remaining notes are on the crystal's structure and ground state.", "Without a U, the gap in r²SCAN+rVV10 of a compound with moments on an open d shell can be several times too narrow.", "With spin–orbit coupling a gap in r²SCAN+rVV10 is usually too narrow, so it needn't be nearer the real one than the gap without.", "r²SCAN+rVV10 can choose the wrong magnetic order, or give one to a crystal that really has none."], "caution": "Some of these results are doubtful; see the notes after them.", "structure": {"cell": {"a": 7.399, "b": 14.101, "c": 6.797}, "sites": [["K", "8j", 0.1757, 0.357, 0], ["Mn", "4a", 0, 0, 0.25], ["Te", "8j", 0.201, 0.1089, 0]], "relaxed_in": "r²SCAN+rVV10", "starting_structure": "a measured one from the Crystallography Open Database"}, "values": {"neel_temperature_K": null, "mean_field_temperature_K": 520, "curie_weiss_temperature_K": -538, "model_keeps_the_order": true, "magnon_bandwidth_meV": 54, "fastest_magnon_speed_km_per_s": 28, "mean_spins_with_what_they_induce_μB": {"Mn": 4.87}, "chief_couplings": [{"pair": "Mn–Mn", "distance_Å": 3.4, "neighbours": 2, "spins": "opposed", "J_meV": -68.1}, {"pair": "Mn–Mn", "distance_Å": 6.8, "neighbours": 2, "spins": "parallel", "J_meV": -1.0}, {"pair": "Mn–Mn", "distance_Å": 7.96, "neighbours": 4, "spins": "opposed", "J_meV": -0.06}]}, "ground_state": {"method": "r²SCAN+rVV10", "program": "dft", "energy_above_hull_meV_per_atom": 0, "magnetic_order": "antiferromagnetic"}, "notes_on_the_results": {"notes": ["In this calculation it is an insulator.", "All of one atom's couplings add up to: Mn +134 meV. In such a sum each counts as positive where it favours this order. The model fades them out between 7 and 14 Å, and each sum is of the faded ones, though the chief couplings are given whole. In the model, parallel spins lie 137 meV per spin above this order, with the structure held.", "This order isn't quite stable in the model, but cooling it in UppASD finds nothing that is lower by a thousandth of its energy.", "In a classical Monte Carlo (UppASD) it orders at 28 K, against 520 K in mean field. Its couplings of over a twentieth of the strongest join the spins only into chains. The Monte Carlo's figure then rests on what little holds the order together, and on the shape of the sample that was simulated, so it isn't given as a value. Whether and where the real crystal orders would also depend on quantum fluctuations and on the anisotropy, which is left out.", "The magnons are from linear spin-wave theory without anisotropy. The long waves' speed in the slowest direction couldn't be settled."]}, "run_times": {"this_property": ["r²SCAN single point (10 atoms, 48 k-points, spin-polarised, light settings): 22 s on 4 vCPUs (AMD EPYC).", "r²SCAN single point with exchange couplings (10 atoms, 48 k-points, spin-polarised): 90 s on 16 vCPUs (AMD EPYC).", "UppASD, classical Heisenberg Monte Carlo temperature scan with the model's ground state and spin waves (2 spins and 62 couplings per cell, supercells of some thousands of spins): 23 s on 16 vCPUs (Intel Xeon).", "Together these used 32 vCPU-minutes."]}}